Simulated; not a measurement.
{"formula": "CrMoO3", "space_group": "R-3", "property": "electric field gradients and quadrupole couplings", "method": {"name": "r²SCAN+U (U = 1 eV on Cr and 2.7 eV on Mo)", "program": "our DFT code", "known_error": "In our tests on 74 crystals, none a known magnet or with a U, 83 quadrupole couplings lay typically 10% from the measured ones, but small ones can be far off, and in four salts with nearly degenerate d orbitals Fe's Mössbauer splittings were mostly 1.6 to 3 times too large."}, "notes": ["The gradients are for atoms at rest. Vzz is the tensor's principal value of largest size. A coupling is the size of eQVzz/h, for the isotope's tabulated quadrupole moment Q (Stone, IAEA, INDC(NDS)-0833, 2021).", "The gradients are those of the magnetic state, whose order, uneven filling of the orbitals or slight distortion can give a site a gradient or an asymmetry that the structure's symmetry forbids. Where it makes a site's atoms differ, the largest is given. An NQR line leaves out the hyperfine field of that order, which would split it.", "The remaining notes are on the crystal's structure and ground state.", "In r²SCAN+U, our DFT code puts Mo₂O₃, of which our lists have no measured sample, 0.2 eV per Mo below a mixture of Mo and MoO₂, with the metal at its fitted energy. VASP, whose U acts on other orbitals, puts it 0.1 eV above. So the energy of a reaction in which trivalent Mo changes its valence is unsure by a few tenths of an eV per Mo, which can bear on the energy above the hull.", "The gap in r²SCAN+U may be too narrow, but a U on Mo or W can also open a gap in a crystal that is really a metal.", "r²SCAN+U can choose the wrong magnetic order, or give one to a crystal that really has none."], "caution": "The crystal's structure or ground state is in some doubt; see the notes after the results.", "structure": {"cell": {"a": 5.094, "c": 14.424}, "sites": [["Cr", "6c", 0, 0, 0.1552], ["Mo", "6c", 0, 0, 0.3468], ["O", "18f", 0.0118, 0.3138, 0.7553]], "relaxed_in": "r²SCAN+U (U = 1 eV on Cr and 2.7 eV on Mo)", "starting_structure": "a calculated one from the Open Quantum Materials Database"}, "values": {"sites": {"Cr": {"Vzz_1e21_V_per_m2": 0.34, "asymmetry": 0.0, "isotope": "53Cr", "quadrupole_coupling_size_MHz": 1.23, "highest_NQR_line_MHz": 0.614}, "Mo": {"Vzz_1e21_V_per_m2": -2.11, "asymmetry": 0.0, "isotope": "95Mo", "quadrupole_coupling_size_MHz": 1.12, "highest_NQR_line_MHz": 0.337}, "O": {"Vzz_1e21_V_per_m2": -3.9, "asymmetry": 0.42, "Vzz_axis": "at 76° to its shortest bond (to Cr)", "isotope": "17O", "quadrupole_coupling_size_MHz": 2.41, "highest_NQR_line_MHz": 0.7}}}, "ground_state": {"method": "r²SCAN+U", "program": "our DFT code", "energy_above_hull_meV_per_atom": 2, "magnetic_order": "antiferromagnetic"}, "notes_on_the_results": {"notes": ["By Löwdin's projections, O's p orbital along the axis of Vzz holds 1.75 electrons, and the two across it 1.65 each on average. These counts move charge from anions to cations, so they compare only between sites with like neighbours, and to about 0.03 electron. In our tests an imbalance of under 0.2 electron followed the gradient poorly.", "The remaining notes are on the crystal's structure and ground state.", "A U works against bonds between atoms of Mo or W, and favours moments in their place: in our tests with r²SCAN, it removed the pairs of MoO₂'s measured structure, and took the real La₂Mo₂O₇ from 9 to 67 meV per atom above the hull. Here such atoms have moments and lie near enough to bond, so those moments, the structure and any gap may be false, and the crystal may seem more stable than it is."]}, "run_times": {"this_property": ["Our DFT code, r²SCAN+U single point with electric field gradients (10 atoms, 432 k-points, spin-polarised): 19 s on 16 vCPUs (AMD EPYC).", "Our DFT code, r²SCAN+U single point (10 atoms, 432 k-points, spin-polarised): 24 s on 16 vCPUs (AMD EPYC).", "Together these used 11 vCPU-minutes."]}}